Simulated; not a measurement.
{"material": "amorphous Ge₃₂Se₆₈", "family": "selector and phase-change alloys", "design": {"base": "Se", "second": "Ge", "second_percent": 32, "third": null, "third_percent": 0, "fourth": null, "fourth_percent": 0}, "nominal_atomic_percent": {"Ge": 32.0, "Se": 68.0}, "method": "One cell of this glass, which learned potentials quenched from the melt and DFT then relaxed. One cell's values scatter about the glass's. The melts were cooled under a load, which was chosen to bring six trial glasses near their measured densities. So fast a quench leaves more disorder than a real glass has, and the composition may really crystallise or unmix. VASP then calculated the cells in r²SCAN+rVV10 at one k-point, without spin. A cell counts as relaxed if no force is over 0.15 eV/Å. A learned potential proposes how the ions follow a strain or a field, and directions in which it slides are pinned. That can leave one cell's modulus a fifth too high. The moduli are Voigt's averages, an upper bound. Neighbours are counted within 0.4 Å of the sum of their covalent radii but not across four-membered rings, and their means are over the atoms. The mean bond length averages each kind of bond's median. The formation energy is from the elements' crystals and molecules, whose runs had their own cutoff and k-meshes, with no correction. The electrons' responses are plain r²SCAN's. The spectrum is of independent electrons on a finer mesh, with the empty bands raised by HSE06's shift. Tauc's line is fitted where α is 100,000 to 400,000 per cm. The index is at 1550 nm, from that spectrum alone. The index leaves out the defects' absorption, below the Tauc gap or under 0.25 eV in r²SCAN. A nearly gapless cell's index can be a fifth from the others'.", "check_against_measurements": {"summary": "Against measurements on chalcogenide films and glasses, this method's mean error, and its root-mean-square error in a change, were: density 3% low and 4% (32 cases, and 1 with no value); Young's modulus 14% low and 20% (32 cases); index 7% high and 11% (18 cases); dielectric constant κ 4% high and 24% (8 cases, and 2 with no value); Tauc gap 22% low and 29% (27 cases). Over amorphous materials of all sorts, they were 1% high and 2% for 50 bond lengths, and 1% high and 13% for 53 coordination numbers. Between like materials the Tauc gap did no better than predicting no change. There were too few cases to judge dielectric constant κ. No formation energy or thermal conductivity was compared.", "properties": {"density": {"bar": "met", "least_change_taken_as_resolved": "10%"}, "Young's modulus": {"bar": "missed, with an error in a change of 20%, against a bar of 13% and 44% for predicting no change", "least_change_taken_as_resolved": "22%"}, "refractive index": {"bar": "missed, with an error in a change of 11%, against a bar of 3.5% and 22% for predicting no change", "least_change_taken_as_resolved": "13%"}, "mean bond length": {"bar": "missed, with an error in a change of 2.7% among films, against a bar of 2% and 22% for predicting no change", "least_change_taken_as_resolved": "4%"}, "mean coordination number": {"bar": "missed, with an error in a change of 13% (15% among films), against a bar of 10% and 69% for predicting no change", "least_change_taken_as_resolved": "17%"}}, "failed": {"Tauc gap, between like materials": "an error in a change of 29%, against a bar of 9% and 24% for predicting no change"}}, "atoms_in_the_cell": {"Ge": 32, "Se": 68}, "density_g_per_cm3": 4.063, "youngs_modulus_gpa": 13.021, "mean_coordination": 2.64, "mean_bond_length_angstrom": 2.376, "formation_energy_ev_per_atom": -0.2, "bulk_modulus_gpa": 10.91, "shear_modulus_gpa": 5.004, "failures": [], "structure_from_the_learned_potential": {"cubic_cell_side_angstrom": 14.511, "positions_angstrom": {"Ge": [[1.386, 11.741, 7.421], [14.382, 5.08, 9.668], [0.638, 10.153, 13.747], [11.518, 9.751, 13.178], [13.44, 6.264, 7.102], [14.047, 3.506, 12.746], [14.188, 13.921, 8.793], [13.487, 11.551, 11.057], [7.291, 8.326, 9.873], [11.905, 2.063, 1.131], [12.242, 8.163, 5.101], [10.628, 8.596, 2.116], [3.408, 9.786, 5.357], [0.985, 2.9, 1.415], [7.362, 13.442, 5.494], [7.554, 6.687, 2.408], [4.74, 1.504, 5.502], [9.535, 10.773, 4.653], [11.158, 1.295, 11.497], [1.013, 0.651, 3.926], [4.69, 3.382, 8.463], [13.019, 1.016, 5.676], [4.439, 7.533, 3.734], [13.84, 7.162, 12.448], [7.714, 5.092, 8.798], [7.671, 1.954, 7.267], [5.291, 6.493, 0.453], [5.016, 5.846, 10.978], [6.257, 0.022, 12.791], [10.372, 14.27, 3.692], [7.978, 10.345, 11.987], [8.893, 2.271, 13.701]], "Se": [[13.63, 11.642, 8.197], [0.905, 5.054, 7.551], [12.548, 0.927, 7.978], [8.735, 14.363, 7.186], [3.154, 2.659, 6.807], [5.974, 10.949, 13.164], [14.369, 2.869, 10.503], [12.888, 1.495, 13.476], [6.79, 2.575, 5.116], [12.223, 5.855, 9.095], [3.131, 12.787, 11.679], [10.985, 1.818, 4.712], [7.476, 11.106, 5.771], [9.878, 3.37, 11.901], [13.966, 13.53, 4.724], [0.71, 0.561, 1.575], [12.181, 5.771, 5.182], [6.382, 12.84, 14.46], [9.296, 3.52, 7.965], [8.045, 7.989, 12.09], [8.06, 14.033, 3.268], [6.071, 1.539, 8.951], [5.792, 5.176, 7.461], [3.37, 6.492, 1.894], [7.664, 10.638, 9.637], [5.005, 13.688, 5.835], [7.13, 4.79, 11.101], [6.532, 2.117, 13.881], [8.708, 7.171, 8.378], [2.311, 11.266, 0.511], [0.323, 7.92, 14.454], [1.196, 10.38, 11.488], [4.603, 9.867, 3.34], [9.986, 11.441, 12.609], [12.78, 9.04, 2.988], [9.17, 10.439, 2.332], [14.154, 14.009, 11.097], [1.643, 3.658, 13.8], [13.327, 3.729, 2.061], [12.519, 5.272, 13.024], [2.689, 10.155, 8.608], [2.902, 7.47, 5.512], [0.254, 2.53, 5.132], [3.967, 6.453, 13.039], [9.633, 14.496, 13.268], [12.31, 8.598, 11.285], [3.489, 1.175, 3.415], [13.976, 8.525, 6.66], [2.972, 3.445, 2.73], [10.686, 7.933, 14.392], [4.265, 0.352, 11.585], [4.967, 7.867, 9.731], [1.079, 6.641, 10.964], [9.85, 6.48, 2.89], [8.191, 14.248, 11.382], [9.774, 3.094, 1.243], [3.44, 4.156, 10.306], [1.561, 11.23, 5.109], [10.189, 8.955, 5.973], [11.612, 14.241, 1.643], [11.115, 12.492, 5.097], [1.862, 14.025, 7.84], [6.681, 8.369, 0.974], [6.498, 6.685, 4.506], [6.793, 4.797, 1.158], [2.043, 13.2, 13.737], [13.074, 11.339, 14.085], [4.612, 10.474, 7.285]]}}, "structure_relaxed_by_dft": {"cubic_cell_side_angstrom": 14.651, "positions_angstrom": {"Ge": [[1.4, 11.995, 7.641], [14.55, 5.061, 9.86], [0.606, 10.301, 13.854], [11.651, 9.798, 13.366], [13.383, 6.251, 7.329], [14.271, 3.504, 13.019], [14.151, 14.132, 8.966], [13.521, 11.666, 11.141], [7.571, 8.205, 9.915], [12.049, 2.01, 1.256], [12.071, 8.165, 5.3], [10.67, 8.586, 2.165], [3.402, 10.085, 5.42], [0.938, 2.72, 1.707], [7.352, 13.599, 5.377], [7.553, 6.844, 2.291], [4.944, 1.736, 5.117], [9.478, 10.877, 4.622], [11.354, 1.539, 11.637], [1.373, 0.471, 4.526], [4.799, 3.457, 8.245], [13.099, 1.032, 5.805], [4.434, 7.964, 3.538], [13.992, 7.188, 12.623], [7.925, 4.934, 8.924], [7.779, 1.836, 7.319], [5.35, 6.75, 0.236], [5.107, 5.856, 10.906], [6.418, 14.592, 12.922], [10.518, 14.323, 3.719], [8.144, 10.26, 12.05], [9.038, 2.226, 13.906]], "Se": [[13.775, 11.769, 8.418], [0.819, 5.173, 7.694], [12.471, 0.898, 8.125], [8.695, 14.317, 7.201], [3.341, 2.868, 6.479], [6.039, 11.084, 12.879], [0.006, 2.868, 10.755], [13.016, 1.535, 13.705], [7.154, 2.586, 5.146], [12.326, 5.725, 9.406], [3.085, 12.974, 11.898], [11.0, 1.714, 4.81], [7.378, 11.253, 5.655], [9.931, 3.526, 12.196], [13.998, 13.692, 5.007], [0.849, 0.446, 1.981], [11.953, 5.78, 5.507], [6.489, 12.756, 14.439], [9.457, 3.251, 8.242], [8.167, 7.886, 12.191], [8.211, 14.116, 3.196], [6.021, 1.533, 8.873], [6.151, 5.179, 7.411], [3.413, 7.065, 1.613], [8.025, 10.505, 9.664], [5.014, 14.02, 5.456], [7.165, 4.719, 11.198], [6.705, 1.951, 14.185], [9.052, 6.965, 8.539], [2.286, 11.392, 0.494], [0.366, 8.048, 14.57], [1.118, 10.601, 11.582], [4.547, 10.335, 3.367], [9.991, 11.423, 12.944], [12.778, 8.92, 3.182], [9.21, 10.437, 2.286], [14.038, 14.132, 11.292], [1.621, 3.597, 14.217], [13.414, 3.645, 2.245], [12.714, 5.279, 13.212], [2.801, 10.44, 8.781], [2.92, 7.75, 5.35], [0.155, 2.524, 5.374], [4.012, 6.392, 12.975], [9.875, 0.002, 13.245], [12.443, 8.624, 11.464], [4.239, 1.91, 2.848], [13.789, 8.551, 6.883], [2.834, 3.778, 2.808], [10.882, 7.939, 14.578], [4.397, 0.295, 11.751], [5.23, 7.878, 9.646], [1.091, 6.659, 11.137], [9.815, 6.48, 2.878], [8.32, 14.408, 11.454], [9.861, 2.936, 1.361], [3.497, 4.26, 10.069], [1.473, 11.448, 5.334], [9.966, 9.008, 5.975], [11.828, 14.322, 1.711], [11.22, 12.424, 4.985], [1.719, 14.311, 8.099], [6.832, 8.568, 0.793], [6.448, 7.033, 4.362], [6.724, 4.982, 1.049], [2.018, 13.403, 13.973], [13.157, 11.419, 14.282], [4.654, 10.724, 7.351]]}}, "run_times": ["melt and quench on a learned NEP in LAMMPS, and an anneal on PET-MAD-S 1.6, 6 runs (100 atoms): 703 to 922 s each on 4 vCPUs (Intel Xeon).", "r²SCAN+rVV10 relaxation in VASP, 6 runs (100 atoms): 355 to 1,779 s each on 16 vCPUs (AMD EPYC, Intel Xeon).", "r²SCAN response to a field in VASP, 4 runs (100 atoms): 1,090 to 2,233 s each on 16 vCPUs (AMD EPYC, Intel Xeon).", "r²SCAN+rVV10 force constants in VASP, 4 runs (100 atoms): 424 to 701 s each on 16 vCPUs (AMD EPYC, Intel Xeon).", "r²SCAN+rVV10 elastic constants in VASP, 6 runs (100 atoms): 598 to 1,187 s each on 16 vCPUs (AMD EPYC, Intel Xeon).", "HSE06 levels in VASP, 4 runs (100 atoms): 159 to 283 s each on 16 vCPUs (AMD EPYC, Intel Xeon).", "r²SCAN optical spectrum in VASP, 4 runs (100 atoms): 436 to 588 s each on 16 vCPUs (AMD EPYC, Intel Xeon)."]}